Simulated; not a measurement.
{"formula": "Ba2AcSbO6", "space_group": "C2/m", "property": "refractive index and optical absorption", "method": {"name": "r²SCAN by independent particles, moved to HSE06's gap, without excitons, local fields, phonons or spin–orbit coupling", "program": "dft", "known_error": "In our tests on 54 crystals with direct gaps over 1.2 eV, it missed the refractive index measured below the gap by 3% on average, while Abbe numbers were about a quarter too high, and absorption near the edge was often only half the measured."}, "notes": ["If p, d or f levels of Sb form a band edge, spin–orbit coupling mixes them, which can brighten a weak or forbidden transition, though not one that parity forbids.", "The remaining notes are on the crystal's structure and ground state.", "The gap in r²SCAN is typically 20 to 30% too narrow, by our tests.", "With spin–orbit coupling a gap in r²SCAN is usually too narrow, so it needn't be nearer the real one than the gap without."], "structure": {"cell": {"a": 10.637, "b": 6.155, "c": 6.247, "beta": 124.91}, "sites": [["Ba", "4i", 0.2461, 0, 0.7381], ["Ac", "2a", 0, 0, 0], ["Sb", "2d", 0, 0.5, 0.5], ["O", "4i", 0.2772, 0, 0.2037], ["O", "8j", 0.0411, 0.2709, 0.3198]], "relaxed_in": "r²SCAN", "starting_structure": "a calculated one from the Open Quantum Materials Database"}, "values": {"refractive_index_at_long_wavelengths": 1.94, "electronic_permittivity": 3.75, "refractive_index_at_589_nm": 1.97, "refractive_index_at_589_nm_by_polarisation": {"at 23° from a": 1.96, "nearly perpendicular to the ac plane": 1.96, "at 14° from c": 1.98}, "birefringence_at_long_wavelengths": 0.02, "birefringence_at_589_nm": 0.022, "abbe_number": 42, "onset_of_direct_absorption_at_1_per_μm_eV": 5.98, "onset_above_band_gap_eV": 0.63, "onset_of_direct_absorption_at_10_per_μm_eV": 6.29, "direct_absorption_at_589_nm_per_μm": 0, "efficiency_of_an_ideal_solar_cell_0.5_μm_thick_by_direct_absorption_percent": 0.0}, "ground_state": {"method": "r²SCAN", "program": "dft", "energy_above_hull_meV_per_atom": 0, "magnetic_order": "none"}, "notes_on_the_results": {"notes": ["Every transition is moved up by 0.89 eV, which makes the least direct gap 5.61 eV, as in HSE06. The band gap in HSE06 is 5.35 eV, and without phonons nothing is absorbed between the two.", "The transition across r²SCAN's least direct gap, at Γ, is forbidden or nearly so: its Kane energy 2|p|²/m is under 0.01 eV. The first transition at that point whose mean Kane energy is 1 eV or more lies 0.42 eV higher.", "Direct absorption that is under 1 per μm, but can still matter in a thick piece, begins at the least direct gap of 5.61 eV.", "The polarisations' onsets lie close together: their spread, from where one reaches 1 per μm to where all do, is 0.02 eV.", "Up to 13 eV, the mean ε₂, smoothed by 0.1 eV, has peaks of 6.2 at 8.1 eV and 3.8 at 11.7 eV.", "Spin–orbit coupling, which is left out, narrows the band gap by 0.18 eV, but hardly changes the least direct one.", "The onsets share the error of HSE06's gap. In our tests on crystals other than halides to which it gave 4 to 6 eV, HSE06 missed 14 measured band gaps by 0.4 eV on average, nearly always too narrow, and 28 edges of absorption by as much, either way.", "The remaining notes are on the crystal's structure and ground state.", "The crystal's relaxation began in space group P-1 with 10 atoms in the primitive cell, and ended within 0.03 Å of the higher symmetry of space group C2/m."]}, "run_times": {"this_property": ["HSE06 single point with band energies (10 atoms, 3×3×3 k-mesh, bands at 10 k-points): 17 s on 16 vCPUs (Intel Xeon).", "r²SCAN single point with independent-particle optics, 2 runs (10 atoms, 120 k-points): 38 s (1 k-point for the optics, 44 empty bands) and 15 min (57 empty bands, k·p interpolation between the k-points) on 4 vCPUs (Intel Xeon).", "Together these used 68 vCPU-minutes."]}}